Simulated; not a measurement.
{"formula": "ScMg2Au2Zn2", "space_group": "R-3m", "property": "Bader charges", "method": {"name": "r²SCAN, with Bader's analysis of the density", "program": "our DFT code", "known_error": "In our tests on over 100 crystals, our DFT code's and VASP's mean charges of an element differed by 0.01 e in the median, and by about 0.3 e at most, in perchlorates, where our DFT code's match a calculation with all the electrons."}, "notes": ["A Bader charge is not an oxidation state: in a salt it's usually smaller, and in an alloy it also counts how the atoms share the space.", "Our own script averages the atoms' charges, and gives any maximum of the density on a bond between two like atoms of a non-metal or metalloid to those atoms.", "Electrons between the atoms, as in an electride, count as an atom's unless the density has a maximum there.", "The values leave out spin–orbit coupling."], "values": {"mean_charges_e": {"Sc": 1.56, "Mg": 1.51, "Au": -2.22, "Zn": -0.07}, "mean_basin_volumes_Å3": {"Sc": 11.4, "Mg": 7.0, "Au": 33.5, "Zn": 17.2}}, "structure": {"cell": {"a": 4.491, "c": 21.793}, "sites": [["Sc", "3a", 0, 0, 0], ["Mg", "6c", 0, 0, 0.1327], ["Au", "6c", 0, 0, 0.26], ["Zn", "6c", 0, 0, 0.3966]], "relaxed_in": "r²SCAN", "starting_structure": "a calculated one from the Alexandria database"}, "ground_state": {"method": "r²SCAN", "program": "our DFT code", "energy_above_hull_meV_per_atom": 34, "magnetic_order": "none"}, "run_times": {"this_property": ["Our DFT code, r²SCAN single point with Bader charges (7 atoms, 864 k-points): 12 s on 4 vCPUs (AMD EPYC)."]}}